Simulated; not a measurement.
{"material": "amorphous Ge₁₀S₇₄Te₁₁Se₅", "family": "selector and phase-change alloys", "design": {"base": "S", "second": "Se", "second_percent": 5, "third": "Te", "third_percent": 11, "fourth": "Ge", "fourth_percent": 10}, "nominal_atomic_percent": {"Ge": 10.0, "S": 74.0, "Se": 5.0, "Te": 11.0}, "method": "A learned potential (a NEP) cooled 6 melts of about 100 atoms (starting temperature 1200 K) at 0.7 K/ps, under 0.3 GPa, and another, PET-MAD, annealed them. r²SCAN+rVV10 then relaxed each glass's atoms and volume at 0 K. The melts were cooled under a load, which was chosen to bring six trial glasses near their measured densities. So fast a quench leaves more disorder than a real glass has, and the composition may really crystallise or unmix. VASP then calculated the cells in r²SCAN+rVV10 at one k-point, without spin. A cell counts as relaxed if no force is over 0.15 eV/Å. A learned potential proposes how the ions follow a strain or a field, and directions in which it slides are pinned. That can leave one cell's modulus a fifth too high. The moduli are Voigt's averages, an upper bound. Neighbours are counted within 0.4 Å of the sum of their covalent radii but not across four-membered rings, and their means are over the atoms. The mean bond length averages each kind of bond's median. The formation energy is from the elements' crystals and molecules, whose runs had their own cutoff and k-meshes, with no correction. The electrons' responses are plain r²SCAN's. The spectrum is of independent electrons on a finer mesh, with the empty bands raised by HSE06's shift. Tauc's line is fitted where α is 100,000 to 400,000 per cm. The index is at 1550 nm, from that spectrum alone. The index leaves out the defects' absorption, below the Tauc gap or under 0.25 eV in r²SCAN. A nearly gapless cell's index can be a fifth from the others'.", "check_against_measurements": {"summary": "Against measurements on chalcogenide films and glasses, this method's mean error, and its root-mean-square error in a change, were: density 3% low and 4% (32 cases, and 1 with no value); Young's modulus 14% low and 20% (32 cases); index 7% high and 11% (18 cases); dielectric constant κ 4% high and 24% (8 cases, and 2 with no value); Tauc gap 22% low and 29% (27 cases). Over amorphous materials of all sorts, they were 1% high and 2% for 50 bond lengths, and 1% high and 13% for 53 coordination numbers. Between like materials the Tauc gap did no better than predicting no change. There were too few cases to judge dielectric constant κ. No formation energy or thermal conductivity was compared.", "properties": {"density": {"bar": "met", "least_change_taken_as_resolved": "10%"}, "Young's modulus": {"bar": "missed, with an error in a change of 20%, against a bar of 13% and 44% for predicting no change", "least_change_taken_as_resolved": "22%"}, "refractive index": {"bar": "missed, with an error in a change of 11%, against a bar of 3.5% and 22% for predicting no change", "least_change_taken_as_resolved": "13%"}, "mean bond length": {"bar": "missed, with an error in a change of 2.7% among films, against a bar of 2% and 22% for predicting no change", "least_change_taken_as_resolved": "4%"}, "mean coordination number": {"bar": "missed, with an error in a change of 13% (15% among films), against a bar of 10% and 69% for predicting no change", "least_change_taken_as_resolved": "17%"}}, "failed": {"Tauc gap, between like materials": "an error in a change of 29%, against a bar of 9% and 24% for predicting no change"}}, "remarks": ["Tauc's line is fitted to the cells' mean r²SCAN spectrum of independent electrons, raised by that much, where α is 100,000 to 400,000 cm⁻¹."], "density_g_per_cm3": {"mean": 2.886, "standard_error": 0.024, "cells": 6}, "youngs_modulus_gpa": {"mean": 12.957, "standard_error": 0.636, "cells": 5}, "refractive_index": {"mean": 2.367, "standard_error": 0.038, "cells": 4}, "static_dielectric_constant": {"mean": 7.131, "standard_error": 1.235, "cells": 2}, "tauc_gap_ev": {"mean": 1.707, "standard_error": 0.047, "cells": 4}, "mean_coordination": {"mean": 2.223, "standard_error": 0.013, "cells": 6}, "mean_bond_length_angstrom": {"mean": 2.225, "standard_error": 0.004, "cells": 6}, "formation_energy_ev_per_atom": {"mean": -0.001, "standard_error": 0.002, "cells": 6}, "reuss_lower_bound_on_youngs_modulus_gpa": 11.288, "neighbours": {"Ge": {"S": {"number": 3.8, "median_distance_angstrom": 2.247}, "Se": {"number": 0.2, "median_distance_angstrom": 2.371}}, "S": {"Ge": {"number": 0.514, "median_distance_angstrom": 2.247}, "S": {"number": 1.104, "median_distance_angstrom": 2.05}, "Se": {"number": 0.09, "median_distance_angstrom": 2.228}, "Te": {"number": 0.279, "median_distance_angstrom": 2.447}}, "Se": {"Ge": {"number": 0.4, "median_distance_angstrom": 2.371}, "S": {"number": 1.333, "median_distance_angstrom": 2.228}, "Te": {"number": 0.3, "median_distance_angstrom": 2.585}}, "Te": {"S": {"number": 1.879, "median_distance_angstrom": 2.447}, "Se": {"number": 0.136, "median_distance_angstrom": 2.585}, "Te": {"number": 0.273, "median_distance_angstrom": 2.782}}}, "spectrum": {"note": "Near and below the gap it includes the defect states that so fast a quench leaves.", "photon_energy_ev": [0.7, 1.2, 1.7, 2.2, 2.7, 3.2, 3.7, 4.2, 4.7], "epsilon_2": [1.256, 0.406, 0.414, 1.084, 2.616, 4.567, 5.239, 5.603, 5.374]}, "notes_on_the_results": {"remarks": ["Cell 1 gave no response to a field. Its gap in r²SCAN is under 0.25 eV, which is too narrow for a finite field.", "Cell 3 gave no response to a field. Its gap in r²SCAN is under 0.25 eV, which is too narrow for a finite field.", "Cell 6 gave no elastic constants. The learned potential, which proposes the ions' moves, kept sliding into other minima.", "HSE06's highest filled and lowest empty levels at Γ, which may be a defect's, lie 0.66, 1.14, 0.17, 1.89 eV apart in the cells. It puts the six levels on each side of the gap 0.57 eV further apart, on average, than r²SCAN does.", "The cells' own indices are 2.409, 2.417, 2.386, 2.253, and those cells' mean density is 2.892 g/cm³."]}, "run_times": ["melt and quench on a learned NEP in LAMMPS, and an anneal on PET-MAD-S 1.6, 6 runs (100 atoms): 1,057 to 2,474 s each on 4 vCPUs (AMD EPYC).", "r²SCAN+rVV10 relaxation in VASP, 6 runs (100 atoms): 642 to 2,337 s each on 16 vCPUs (AMD EPYC, Intel Xeon).", "r²SCAN response to a field in VASP, with no result, 2 runs: 109 to 123 s each on 16 vCPUs (AMD EPYC).", "r²SCAN+rVV10 elastic constants in VASP, 5 runs (100 atoms): 1,090 to 1,408 s each on 16 vCPUs (AMD EPYC, Intel Xeon).", "HSE06 levels in VASP, 4 runs (100 atoms): 169 to 1,323 s each on 16 vCPUs (AMD EPYC).", "r²SCAN optical spectrum in VASP, 4 runs (100 atoms): 604 to 780 s each on 16 vCPUs (AMD EPYC, Intel Xeon).", "r²SCAN response to a field in VASP, 2 runs (100 atoms): 1,781 to 3,397 s each on 16 vCPUs (AMD EPYC, Intel Xeon).", "r²SCAN+rVV10 force constants in VASP, 2 runs (100 atoms): 555 to 701 s each on 16 vCPUs (AMD EPYC, Intel Xeon).", "r²SCAN+rVV10 elastic constants in VASP, with no result: 179 s on 16 vCPUs (Intel Xeon)."]}